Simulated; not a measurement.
{"formula": "CsSrPSe4", "space_group": "P2_1/m", "property": "relaxed structure and formation energy", "method": {"name": "r²SCAN+rVV10", "program": "dft"}, "notes": ["A learned potential took the relaxation's first steps, and DFT finished it. No distortion of lower symmetry was looked for, except any that an order of spins or orbitals brings, so the crystal may be unstable against one.", "The hull is built from a list of measured and predicted phases of these elements, in the same method. Most of those were relaxed by a learned potential and then loosely by DFT, which in a few left the potential's cell as it was.", "A label such as Se1 counts that element's sites, in the structure's order.", "Our list of phases has no other structure of this formula, so none was compared.", "The gap in r²SCAN+rVV10 is typically 20 to 30% too narrow, by our tests."], "structure": {"cell": {"a": 6.743, "b": 7.106, "c": 9.806, "beta": 110.08}, "sites": [["Cs", "2e", 0.2097, 0.25, 0.422], ["Sr", "2e", 0.2729, 0.25, 0.9584], ["P", "2e", 0.6828, 0.25, 0.8105], ["Se", "2e", 0.8675, 0.25, 0.0455], ["Se", "2e", 0.8809, 0.25, 0.6741], ["Se", "4f", 0.4761, -0.0003, 0.7678]], "relaxed_in": "r²SCAN+rVV10", "before_relaxation": {"source": "a calculated one from the Alexandria database", "space_group": "P2_1/m", "cell": {"a": 7.042, "b": 7.182, "c": 10.011, "beta": 108.55}, "sites": [["Cs", "2e", 0.2382, 0.25, 0.4311], ["Sr", "2e", 0.2627, 0.25, 0.9544], ["P", "2e", 0.6922, 0.25, 0.8219], ["Se", "2e", 0.8733, 0.25, 0.0491], ["Se", "2e", 0.8819, 0.25, 0.6821], ["Se", "4f", 0.4904, 0.0021, 0.7814]]}}, "values": {"formation_energy_eV_per_atom": -1.217, "energy_above_hull_meV_per_atom": 0, "cohesive_energy_eV_per_atom": 3.66, "band_gap_eV": 1.9, "gap_is_direct": true, "least_direct_gap_eV": 1.9, "density_g_per_cm3": 4.27, "volume_Å3_per_atom": 31.52, "magnetic_order": "none", "dimensions_of_bonding": 3, "is_polar": false, "nearest_neighbours_Å": {"P–Se": 2.19, "Sr–Se": 3.11, "Cs–Se": 3.62}, "neighbours": {"Cs": "9 Se (8 at 3.62 to 3.85 and 1 at 4.35 Å) [2 more Se at 4.70 Å]", "Sr": "9 Se (6 at 3.11 to 3.21 and 3 at 3.67 to 3.80 Å)", "P": "4 Se (1 at 2.19 and 3 at 2.21 Å)", "Se1": "1 P at 2.21 Å, 4 Sr (1 at 3.13, 2 at 3.67 and 1 at 3.80 Å) and 1 Cs at 3.62 Å", "Se2": "1 P at 2.19 Å, 1 Sr at 3.11 Å and 4 Cs (2 at 3.67, 1 at 3.85 and 1 at 4.35 Å)", "Se3": "1 P at 2.21 Å, 2 Sr at 3.18 and 3.21 Å and 2 Cs at 3.70 and 3.72 Å"}, "shortest_distances_of_other_pairs_Å": {"Sr–P": 3.53, "Cs–P": 4.04}, "lowest_mixture_of_other_formulas": [{"formula": "Sr2P2Se6", "space_group": "P2_1/c", "share_of_atoms": 0.408, "formation_energy_eV_per_atom": -1.144, "structure_is_from": "the Materials Project"}, {"formula": "Cs4P2Se9", "space_group": "C2/c", "share_of_atoms": 0.306, "formation_energy_eV_per_atom": -0.837, "structure_is_from": "the Materials Project"}, {"formula": "Cs3PSe4", "space_group": "Pnma", "share_of_atoms": 0.163, "formation_energy_eV_per_atom": -1.103, "structure_is_from": "the Materials Project"}, {"formula": "SrSe", "space_group": "Fm-3m", "share_of_atoms": 0.122, "formation_energy_eV_per_atom": -2.388, "structure_is_from": "the Materials Project"}], "energy_above_that_mixture_meV_per_atom": -21}, "notes_on_the_results": {"notes": ["Through its 9 Se, Sr shares faces with 2 Sr and 1 P, edges with 2 Sr and 3 P, and corners with 4 Sr. Through its 4 Se, P shares a face with 1 Sr, and edges with 3 Sr. That count leaves out Cs.", "The formation energy is relative to bcc Cs, fcc Sr (ferromagnetic in r²SCAN+rVV10, unlike the real metal; the moments lower that metal by about 8 meV per Sr atom), black P (measured enthalpies usually start from red P or else from white P, which lies higher) and trigonal Se.", "No moments survive from a start with parallel spins.", "The band gap is direct, at the zone-boundary point k = (0.5, 0, 0). The valence bands are as high at a point near k = (0.38, 0, −0.23), to within 0.01 eV. Here k is in the reciprocal axes of the conventional cell."], "on_the_method": {"known_error": "On compounds with a large volume per atom in our tests, it missed measured formation enthalpies by 0.06 eV per atom and volumes by 1.7% on average. Its competing phases and elements may have used any of our builds. Put on one zero, their energies agreed within 0.13 meV per atom in nine of ten, but about one magnetic run in fifty ended in another state."}}, "run_times": {"relaxation_and_ground_state": ["The learned potential PET-MAD, first guess at the structure, which DFT may not use (14 atoms): 15 s on 4 vCPUs (AMD EPYC).", "r²SCAN+rVV10 single point (14 atoms, 24 k-points, spin-polarised): 37 s on 4 vCPUs (Intel Xeon).", "r²SCAN+rVV10 single point (14 atoms, 90 k-points): 16 s on 16 vCPUs (Intel Xeon).", "r²SCAN+rVV10 relaxation (14 atoms, 24 k-points, 6 steps): 7 s on 16 vCPUs (AMD EPYC).", "r²SCAN+rVV10 single point with band energies, 2 runs (14 atoms, 24 k-points): 10 s (bands at 27 k-points) and 22 s (bands at 86 k-points) on 16 vCPUs (Intel Xeon).", "r²SCAN+rVV10 single point with band energies (14 atoms, 24 k-points, bands at 10 k-points): 24 s on 4 vCPUs (AMD EPYC).", "Together these used 20 vCPU-minutes."]}}